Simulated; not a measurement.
{"series": "Ions by the loss of X from NiX, in the gas", "what_changes": "the ligand X", "about": "These values are gathered from the members' own records, and the series may have further members that aren't given here. A pair of members is compared in the methods that have both. The methods disagree on it if two put it in opposite orders, each by more than any stated margin, and it's otherwise too close to tell if one is within that margin. Signs are counted likewise. A percentage is null where the mean size is within the margin. Agreement between methods doesn't show that they're right.", "quantities": [{"quantity": "the threshold at 0 K of dissociative attachment, with the electron on what is lost, in eV", "methods_and_checks": ["A threshold is the least energy that an electron has to bring for the parts at rest, with no barrier or resonance calculated, and a negative one means that the step gives out energy. Single points in PySCF, in a triple-zeta basis with diffuse functions (quadruple zeta for CCSD(T)), on ωB97X-D3(BJ) structures, with a shared spin–orbit shift and, unless the value is vertical, zero-point energy. A member may never have been made. Each ion has the lowest form that any start reached. Other isomers weren't searched for, and may lie lower. Thresholds of attachment aren't checked against measurements."], "members": [{"member": "e⁻ + NiCp → Ni + Cp⁻ (X = Cp)", "note": "In r²SCAN-D4, Ni slid away from the electronic state that it started in.", "ωB97M-V": 1.15, "PBE0-D3(BJ)": 0.96, "r²SCAN-D4": 1.07, "B2GP-PLYP-D3(BJ)": 1.05, "CCSD(T)": 1.46}, {"member": "e⁻ + Ni(MeCp) → Ni + MeCp⁻ (X = MeCp, methylcyclopentadienyl)", "note": "In r²SCAN-D4, Ni slid away from the electronic state that it started in.", "ωB97M-V": 1.19, "PBE0-D3(BJ)": 1.0, "r²SCAN-D4": 1.12, "B2GP-PLYP-D3(BJ)": 1.1, "CCSD(T)": 1.52}, {"member": "e⁻ + Ni(EtCp) → Ni + EtCp⁻ (X = EtCp, ethylcyclopentadienyl)", "note": "In r²SCAN-D4, Ni slid away from the electronic state that it started in.", "ωB97M-V": 1.14, "PBE0-D3(BJ)": 0.95, "r²SCAN-D4": 1.07, "B2GP-PLYP-D3(BJ)": 1.05, "CCSD(T)": 1.48}, {"member": "e⁻ + Ni(allyl) → Ni + allyl⁻ (X = allyl, allyl)", "note": "In r²SCAN-D4, Ni slid away from the electronic state that it started in.", "ωB97M-V": 1.52, "PBE0-D3(BJ)": 1.44, "r²SCAN-D4": 1.72, "B2GP-PLYP-D3(BJ)": 1.45, "CCSD(T)": 1.84}, {"member": "e⁻ + NiH → Ni + H⁻ (X = H)", "note": "The double hybrid lies 0.67 eV outside the other functionals' range for this value. Either side may be wrong, as where one determinant describes a species badly. In the reference determinant of B2GP-PLYP-D3(BJ), NiH is a mixture of spins (⟨S²⟩ is 1.41, against 0.75 for a pure doublet), which makes B2GP-PLYP-D3(BJ) less sure. Its own record has more doubts.", "ωB97M-V": 2.2, "PBE0-D3(BJ)": 2.1, "r²SCAN-D4": 2.12, "B2GP-PLYP-D3(BJ)": 1.43, "CCSD(T)": 2.16}, {"member": "e⁻ + NiMe → Ni + CH3⁻ (X = Me)", "note": "The double hybrid lies 0.80 eV outside the other functionals' range for this value. Either side may be wrong, as where one determinant describes a species badly. In the reference determinant of B2GP-PLYP-D3(BJ), NiMe is a mixture of spins (⟨S²⟩ is 1.45, against 0.75 for a pure doublet), which makes B2GP-PLYP-D3(BJ) less sure. Its own record has more doubts.", "ωB97M-V": 2.57, "PBE0-D3(BJ)": 2.48, "r²SCAN-D4": 2.54, "B2GP-PLYP-D3(BJ)": 1.68, "CCSD(T)": 2.55}, {"member": "e⁻ + NiF → Ni + F⁻ (X = F)", "note": "In r²SCAN-D4, NiF slid away from the electronic state that it started in. In r²SCAN-D4, Ni slid away from the electronic state that it started in.", "ωB97M-V": 1.15, "PBE0-D3(BJ)": 0.93, "r²SCAN-D4": 1.1, "B2GP-PLYP-D3(BJ)": 0.97, "CCSD(T)": 1.13}, {"member": "e⁻ + NiCl → Ni + Cl⁻ (X = Cl)", "note": "The double hybrid lies 0.91 eV outside the other functionals' range for this value. Either side may be wrong, as where one determinant describes a species badly. In the reference determinant of B2GP-PLYP-D3(BJ), NiCl is a mixture of spins (⟨S²⟩ is 1.59, against 0.75 for a pure doublet), which makes B2GP-PLYP-D3(BJ) less sure. Its own record has more doubts.", "ωB97M-V": 0.41, "PBE0-D3(BJ)": 0.23, "r²SCAN-D4": 0.23, "B2GP-PLYP-D3(BJ)": -0.68, "CCSD(T)": 0.27}, {"member": "e⁻ + NiBr → Ni + Br⁻ (X = Br)", "note": "In r²SCAN-D4, Ni slid away from the electronic state that it started in.", "ωB97M-V": 0.22, "PBE0-D3(BJ)": 0.05, "r²SCAN-D4": 0.01, "B2GP-PLYP-D3(BJ)": 0.15, "CCSD(T)": 0.12}, {"member": "e⁻ + NiI → Ni + I⁻ (X = I)", "note": "In r²SCAN-D4, Ni slid away from the electronic state that it started in.", "ωB97M-V": 0.03, "PBE0-D3(BJ)": -0.12, "r²SCAN-D4": -0.19, "B2GP-PLYP-D3(BJ)": 0.0, "CCSD(T)": -0.06}, {"member": "e⁻ + Ni(NH2) → Ni + NH2⁻ (X = NH2, amido)", "note": "The double hybrid lies 0.97 eV outside the other functionals' range for this value. Either side may be wrong, as where one determinant describes a species badly. In the reference determinant of CCSD(T), Ni(NH2) is a mixture of spins (⟨S²⟩ is 1.24, against 0.75 for a pure doublet), which makes CCSD(T) and B2GP-PLYP-D3(BJ) less sure. Its own record has more doubts.", "ωB97M-V": 2.17, "PBE0-D3(BJ)": 2.1, "r²SCAN-D4": 2.27, "B2GP-PLYP-D3(BJ)": 1.13, "CCSD(T)": 2.16}, {"member": "e⁻ + Ni(NMe2) → Ni + NMe2⁻ (X = NMe2, dimethylamido)", "note": "The double hybrid lies 0.82 eV outside the other functionals' range for this value. Either side may be wrong, as where one determinant describes a species badly. In the reference determinant of CCSD(T), Ni(NMe2) is a mixture of spins (⟨S²⟩ is 1.38, against 0.75 for a pure doublet), which makes CCSD(T) and B2GP-PLYP-D3(BJ) less sure. Its own record has more doubts.", "ωB97M-V": 1.78, "PBE0-D3(BJ)": 1.68, "r²SCAN-D4": 1.95, "B2GP-PLYP-D3(BJ)": 0.86, "CCSD(T)": 1.93}, {"member": "e⁻ + Ni(OH) → Ni + OH⁻ (X = OH, hydroxo)", "note": "The double hybrid lies 0.85 eV outside the other functionals' range for this value. Either side may be wrong, as where one determinant describes a species badly. In the reference determinant of CCSD(T), Ni(OH) is a mixture of spins (⟨S²⟩ is 1.36, against 0.75 for a pure doublet), which makes CCSD(T) and B2GP-PLYP-D3(BJ) less sure. Its own record has more doubts.", "ωB97M-V": 1.74, "PBE0-D3(BJ)": 1.66, "r²SCAN-D4": 1.81, "B2GP-PLYP-D3(BJ)": 0.81, "CCSD(T)": 1.67}, {"member": "e⁻ + Ni(OMe) → Ni + OCH3⁻ (X = OMe, methoxo)", "note": "The double hybrid lies 0.72 eV outside the other functionals' range for this value. Either side may be wrong, as where one determinant describes a species badly. In the reference determinant of CCSD(T), Ni(OMe) is a mixture of spins (⟨S²⟩ is 1.41, against 0.75 for a pure doublet), which makes CCSD(T) and B2GP-PLYP-D3(BJ) less sure. Its own record has more doubts.", "ωB97M-V": 1.31, "PBE0-D3(BJ)": 1.19, "r²SCAN-D4": 1.38, "B2GP-PLYP-D3(BJ)": 0.47, "CCSD(T)": 1.34}, {"member": "e⁻ + Ni(O2CH) → Ni + O2CH⁻ (X = O2CH, formato)", "note": "In r²SCAN-D4, Ni slid away from the electronic state that it started in.", "ωB97M-V": 0.72, "PBE0-D3(BJ)": 0.52, "r²SCAN-D4": 0.62, "B2GP-PLYP-D3(BJ)": 0.61, "CCSD(T)": 0.83}, {"member": "e⁻ + Ni(OAc) → Ni + OAc⁻ (X = OAc, acetato)", "note": "In r²SCAN-D4, Ni slid away from the electronic state that it started in.", "ωB97M-V": 0.9, "PBE0-D3(BJ)": 0.72, "r²SCAN-D4": 0.83, "B2GP-PLYP-D3(BJ)": 0.8, "CCSD(T)": 1.03}, {"member": "e⁻ + Ni(acac) → Ni + acac⁻ (X = acac, acetylacetonato)", "note": "In r²SCAN-D4, Ni slid away from the electronic state that it started in.", "ωB97M-V": 1.33, "PBE0-D3(BJ)": 1.22, "r²SCAN-D4": 1.41, "B2GP-PLYP-D3(BJ)": 1.36}, {"member": "e⁻ + Ni(iPr-amd) → Ni + iPr-amd⁻ (X = iPr-amd, N,N'-diisopropylacetamidinato)", "note": "In r²SCAN-D4, Ni slid away from the electronic state that it started in.", "ωB97M-V": 1.41, "PBE0-D3(BJ)": 1.34, "r²SCAN-D4": 1.41, "B2GP-PLYP-D3(BJ)": 1.46}, {"member": "e⁻ + Ni(dmap) → Ni + dmap⁻ (X = dmap, 1-dimethylamino-2-propoxo)", "note": "The double hybrid lies 0.89 eV outside the other functionals' range for this value. Either side may be wrong, as where one determinant describes a species badly. In the reference determinant of B2GP-PLYP-D3(BJ), Ni(dmap) is a mixture of spins (⟨S²⟩ is 1.64, against 0.75 for a pure doublet), which makes B2GP-PLYP-D3(BJ) less sure. Its own record has more doubts.", "ωB97M-V": 1.95, "PBE0-D3(BJ)": 1.8, "r²SCAN-D4": 1.98, "B2GP-PLYP-D3(BJ)": 0.9}, {"member": "e⁻ + Ni(dmamp) → Ni + dmamp⁻ (X = dmamp, 1-dimethylamino-2-methyl-2-propoxo)", "note": "The double hybrid lies 0.92 eV outside the other functionals' range for this value. Either side may be wrong, as where one determinant describes a species badly. In the reference determinant of B2GP-PLYP-D3(BJ), Ni(dmamp) is a mixture of spins (⟨S²⟩ is 1.64, against 0.75 for a pure doublet), which makes B2GP-PLYP-D3(BJ) less sure. Its own record has more doubts.", "ωB97M-V": 1.81, "PBE0-D3(BJ)": 1.68, "r²SCAN-D4": 1.85, "B2GP-PLYP-D3(BJ)": 0.76}], "agreement": {"margin": 0.05, "all methods": {"on_each_member's_sign": {"agree": 17, "disagree": 1, "too_close_to_tell": 2}, "on_each_pair's_order": {"agree": 131, "disagree": 40, "too_close_to_tell": 19}}, "PBE0-D3(BJ) against ωB97M-V": {"on_each_member's_sign": {"agree": 18, "disagree": 0, "too_close_to_tell": 2}, "on_each_pair's_order": {"agree": 179, "disagree": 0, "too_close_to_tell": 11}, "mean_difference": -0.138, "mean_absolute_difference_as_percent_of_the_mean_size": 10.4, "mean_absolute_difference_in_changes_between_members_as_percent_of_their_mean_size": 7.4}, "r²SCAN-D4 against ωB97M-V": {"on_each_member's_sign": {"agree": 18, "disagree": 0, "too_close_to_tell": 2}, "on_each_pair's_order": {"agree": 176, "disagree": 0, "too_close_to_tell": 14}, "mean_difference": -0.02, "mean_absolute_difference_as_percent_of_the_mean_size": 7.2, "mean_absolute_difference_in_changes_between_members_as_percent_of_their_mean_size": 17.4}, "B2GP-PLYP-D3(BJ) against ωB97M-V": {"on_each_member's_sign": {"agree": 18, "disagree": 1, "too_close_to_tell": 1}, "on_each_pair's_order": {"agree": 133, "disagree": 39, "too_close_to_tell": 18}, "mean_difference": -0.467, "mean_absolute_difference_as_percent_of_the_mean_size": 35.6, "mean_absolute_difference_in_changes_between_members_as_percent_of_their_mean_size": 65.6}, "CCSD(T) against ωB97M-V": {"on_each_member's_sign": {"agree": 15, "disagree": 0, "too_close_to_tell": 1}, "on_each_pair's_order": {"agree": 108, "disagree": 4, "too_close_to_tell": 8}, "mean_difference": 0.0769, "mean_absolute_difference_as_percent_of_the_mean_size": 10.9, "mean_absolute_difference_in_changes_between_members_as_percent_of_their_mean_size": 23.0}}}, {"quantity": "the threshold at 0 K of dissociative ionisation, in eV", "methods_and_checks": ["A threshold is the least energy that an electron has to bring for the parts at rest, with no barrier or resonance calculated, and a negative one means that the step gives out energy. Single points in PySCF, in a triple-zeta basis with diffuse functions (quadruple zeta for CCSD(T)), on ωB97X-D3(BJ) structures, with a shared spin–orbit shift and, unless the value is vertical, zero-point energy. A member may never have been made. Each ion has the lowest form that any start reached. Other isomers weren't searched for, and may lie lower. The check that follows covers only the members that are marked as within it. On 16 measured thresholds of dissociative ionisation (of halomethanes, three hydrides and three carbonyls), ωB97M-V is off by a mean of 0.25 eV (2.1%), which passes the limit of 3% that was set beforehand, as do its trends."], "members": [{"member": "e⁻ + NiCp → Ni⁺ + Cp + 2 e⁻ (X = Cp)", "note": "ωB97M-V is 0.43 eV from CCSD(T) for this value, so the main value is unsure.", "ωB97M-V": 10.43, "PBE0-D3(BJ)": 10.52, "r²SCAN-D4": 11.03, "B2GP-PLYP-D3(BJ)": 10.54, "CCSD(T)": 10.86}, {"member": "e⁻ + Ni(MeCp) → Ni⁺ + MeCp + 2 e⁻ (X = MeCp, methylcyclopentadienyl)", "note": "ωB97M-V is 0.47 eV from CCSD(T) for this value, so the main value is unsure. CCSD(T) is unsure, since its triples move it by 0.60 eV for this value.", "ωB97M-V": 10.29, "PBE0-D3(BJ)": 10.38, "r²SCAN-D4": 10.9, "B2GP-PLYP-D3(BJ)": 10.4, "CCSD(T)": 10.76}, {"member": "e⁻ + Ni(EtCp) → Ni⁺ + EtCp + 2 e⁻ (X = EtCp, ethylcyclopentadienyl)", "note": "ωB97M-V is 0.49 eV from CCSD(T) for this value, so the main value is unsure. CCSD(T) is unsure, since its triples move it by 0.61 eV for this value.", "ωB97M-V": 10.31, "PBE0-D3(BJ)": 10.39, "r²SCAN-D4": 10.92, "B2GP-PLYP-D3(BJ)": 10.43, "CCSD(T)": 10.8}, {"member": "e⁻ + Ni(allyl) → Ni⁺ + allyl + 2 e⁻ (X = allyl, allyl)", "note": "ωB97M-V is 0.39 eV from CCSD(T) for this value, so the main value is unsure. CCSD(T) is unsure, since its triples move it by 0.67 eV for this value.", "ωB97M-V": 9.51, "PBE0-D3(BJ)": 9.67, "r²SCAN-D4": 10.34, "B2GP-PLYP-D3(BJ)": 9.56, "CCSD(T)": 9.9}, {"member": "e⁻ + NiH → Ni⁺ + H + 2 e⁻ (X = H)", "note": "The double hybrid lies 0.88 eV outside the other functionals' range for this value. Either side may be wrong, as where one determinant describes a species badly. In the reference determinant of B2GP-PLYP-D3(BJ), NiH is a mixture of spins (⟨S²⟩ is 1.41, against 0.75 for a pure doublet), which makes B2GP-PLYP-D3(BJ) less sure.", "ωB97M-V": 10.47, "PBE0-D3(BJ)": 10.51, "r²SCAN-D4": 11.08, "B2GP-PLYP-D3(BJ)": 9.59, "CCSD(T)": 10.47}, {"member": "e⁻ + NiMe → Ni⁺ + CH3 + 2 e⁻ (X = Me)", "note": "The double hybrid lies 0.85 eV outside the other functionals' range for this value. Either side may be wrong, as where one determinant describes a species badly. In the reference determinant of B2GP-PLYP-D3(BJ), NiMe is a mixture of spins (⟨S²⟩ is 1.45, against 0.75 for a pure doublet), which makes B2GP-PLYP-D3(BJ) less sure.", "ωB97M-V": 10.13, "PBE0-D3(BJ)": 10.23, "r²SCAN-D4": 10.69, "B2GP-PLYP-D3(BJ)": 9.28, "CCSD(T)": 10.19}, {"member": "e⁻ + NiF → Ni⁺ + F + 2 e⁻ (X = F)", "note": "In r²SCAN-D4, NiF slid away from the electronic state that it started in.", "ωB97M-V": 11.99, "PBE0-D3(BJ)": 11.97, "r²SCAN-D4": 12.66, "B2GP-PLYP-D3(BJ)": 11.98, "CCSD(T)": 12.07}, {"member": "e⁻ + NiCl → Ni⁺ + Cl + 2 e⁻ (X = Cl)", "note": "The double hybrid lies 1.03 eV outside the other functionals' range for this value. Either side may be wrong, as where one determinant describes a species badly. In the reference determinant of B2GP-PLYP-D3(BJ), NiCl is a mixture of spins (⟨S²⟩ is 1.59, against 0.75 for a pure doublet), which makes B2GP-PLYP-D3(BJ) less sure. Its own record has more doubts.", "ωB97M-V": 11.5, "PBE0-D3(BJ)": 11.58, "r²SCAN-D4": 12.08, "B2GP-PLYP-D3(BJ)": 10.47, "CCSD(T)": 11.38}, {"member": "e⁻ + NiBr → Ni⁺ + Br + 2 e⁻ (X = Br)", "note": "The spin–orbit shift, which is only rough for a transition metal's ions, is 0.14 eV for this value.", "ωB97M-V": 10.95, "PBE0-D3(BJ)": 11.14, "r²SCAN-D4": 11.61, "B2GP-PLYP-D3(BJ)": 11.03, "CCSD(T)": 10.97}, {"member": "e⁻ + NiI → Ni⁺ + I + 2 e⁻ (X = I)", "note": "The spin–orbit shift, which is only rough for a transition metal's ions, is 0.28 eV for this value.", "ωB97M-V": 10.46, "PBE0-D3(BJ)": 10.68, "r²SCAN-D4": 11.09, "B2GP-PLYP-D3(BJ)": 10.56, "CCSD(T)": 10.47}, {"member": "e⁻ + Ni(NH2) → Ni⁺ + NH2 + 2 e⁻ (X = NH2, amido)", "note": "The double hybrid lies 0.92 eV outside the other functionals' range for this value. Either side may be wrong, as where one determinant describes a species badly. In the reference determinant of CCSD(T), Ni(NH2) is a mixture of spins (⟨S²⟩ is 1.24, against 0.75 for a pure doublet), which makes CCSD(T) and B2GP-PLYP-D3(BJ) less sure. Its own record has more doubts.", "ωB97M-V": 10.34, "PBE0-D3(BJ)": 10.47, "r²SCAN-D4": 11.08, "B2GP-PLYP-D3(BJ)": 9.42, "CCSD(T)": 10.47}, {"member": "e⁻ + Ni(NMe2) → Ni⁺ + NMe2 + 2 e⁻ (X = NMe2, dimethylamido)", "note": "The double hybrid lies 0.77 eV outside the other functionals' range for this value. Either side may be wrong, as where one determinant describes a species badly. In the reference determinant of CCSD(T), Ni(NMe2) is a mixture of spins (⟨S²⟩ is 1.38, against 0.75 for a pure doublet), which makes CCSD(T) and B2GP-PLYP-D3(BJ) less sure. Its own record has more doubts.", "ωB97M-V": 9.75, "PBE0-D3(BJ)": 9.91, "r²SCAN-D4": 10.63, "B2GP-PLYP-D3(BJ)": 8.97, "CCSD(T)": 10.03}, {"member": "e⁻ + Ni(OH) → Ni⁺ + OH + 2 e⁻ (X = OH, hydroxo)", "note": "The double hybrid lies 0.75 eV outside the other functionals' range for this value. Either side may be wrong, as where one determinant describes a species badly. In the reference determinant of CCSD(T), Ni(OH) is a mixture of spins (⟨S²⟩ is 1.36, against 0.75 for a pure doublet), which makes CCSD(T) and B2GP-PLYP-D3(BJ) less sure. Its own record has more doubts.", "ωB97M-V": 10.95, "PBE0-D3(BJ)": 11.06, "r²SCAN-D4": 11.7, "B2GP-PLYP-D3(BJ)": 10.19, "CCSD(T)": 11.04}, {"member": "e⁻ + Ni(OMe) → Ni⁺ + OCH3 + 2 e⁻ (X = OMe, methoxo)", "note": "The double hybrid lies 0.66 eV outside the other functionals' range for this value. Either side may be wrong, as where one determinant describes a species badly. In the reference determinant of CCSD(T), Ni(OMe) is a mixture of spins (⟨S²⟩ is 1.41, against 0.75 for a pure doublet), which makes CCSD(T) and B2GP-PLYP-D3(BJ) less sure. Its own record has more doubts.", "ωB97M-V": 10.28, "PBE0-D3(BJ)": 10.39, "r²SCAN-D4": 11.05, "B2GP-PLYP-D3(BJ)": 9.62, "CCSD(T)": 10.47}, {"member": "e⁻ + Ni(O2CH) → Ni⁺ + O2CH + 2 e⁻ (X = O2CH, formato)", "ωB97M-V": 11.72, "PBE0-D3(BJ)": 11.68, "r²SCAN-D4": 12.1, "B2GP-PLYP-D3(BJ)": 11.87, "CCSD(T)": 12.0}, {"member": "e⁻ + Ni(OAc) → Ni⁺ + OAc + 2 e⁻ (X = OAc, acetato)", "ωB97M-V": 11.63, "PBE0-D3(BJ)": 11.56, "r²SCAN-D4": 11.98, "B2GP-PLYP-D3(BJ)": 11.62, "CCSD(T)": 11.87}, {"member": "e⁻ + Ni(acac) → Ni⁺ + acac + 2 e⁻ (X = acac, acetylacetonato)", "ωB97M-V": 11.55, "PBE0-D3(BJ)": 11.73, "r²SCAN-D4": 12.4, "B2GP-PLYP-D3(BJ)": 11.82}, {"member": "e⁻ + Ni(iPr-amd) → Ni⁺ + iPr-amd + 2 e⁻ (X = iPr-amd, N,N'-diisopropylacetamidinato)", "ωB97M-V": 10.81, "PBE0-D3(BJ)": 10.95, "r²SCAN-D4": 11.48, "B2GP-PLYP-D3(BJ)": 11.09}, {"member": "e⁻ + Ni(dmap) → Ni⁺ + dmap + 2 e⁻ (X = dmap, 1-dimethylamino-2-propoxo)", "note": "The double hybrid lies 0.80 eV outside the other functionals' range for this value. Either side may be wrong, as where one determinant describes a species badly. In the reference determinant of B2GP-PLYP-D3(BJ), Ni(dmap) is a mixture of spins (⟨S²⟩ is 1.64, against 0.75 for a pure doublet), which makes B2GP-PLYP-D3(BJ) less sure. Its own record has more doubts.", "ωB97M-V": 11.25, "PBE0-D3(BJ)": 11.25, "r²SCAN-D4": 11.83, "B2GP-PLYP-D3(BJ)": 10.44}, {"member": "e⁻ + Ni(dmamp) → Ni⁺ + dmamp + 2 e⁻ (X = dmamp, 1-dimethylamino-2-methyl-2-propoxo)", "note": "The double hybrid lies 0.80 eV outside the other functionals' range for this value. Either side may be wrong, as where one determinant describes a species badly. In the reference determinant of B2GP-PLYP-D3(BJ), Ni(dmamp) is a mixture of spins (⟨S²⟩ is 1.64, against 0.75 for a pure doublet), which makes B2GP-PLYP-D3(BJ) less sure. Its own record has more doubts.", "ωB97M-V": 11.25, "PBE0-D3(BJ)": 11.24, "r²SCAN-D4": 11.82, "B2GP-PLYP-D3(BJ)": 10.44}], "agreement": {"margin": 0.05, "all methods": {"on_each_member's_sign": {"agree": 20, "disagree": 0}, "on_each_pair's_order": {"agree": 135, "disagree": 35, "too_close_to_tell": 20}}, "PBE0-D3(BJ) against ωB97M-V": {"on_each_member's_sign": {"agree": 20, "disagree": 0}, "on_each_pair's_order": {"agree": 174, "disagree": 1, "too_close_to_tell": 15}, "mean_difference": 0.087, "mean_absolute_difference_as_percent_of_the_mean_size": 0.9, "mean_absolute_difference_in_changes_between_members_as_percent_of_their_mean_size": 11.7}, "r²SCAN-D4 against ωB97M-V": {"on_each_member's_sign": {"agree": 20, "disagree": 0}, "on_each_pair's_order": {"agree": 168, "disagree": 3, "too_close_to_tell": 19}, "mean_difference": 0.645, "mean_absolute_difference_as_percent_of_the_mean_size": 6.0, "mean_absolute_difference_in_changes_between_members_as_percent_of_their_mean_size": 19.0}, "B2GP-PLYP-D3(BJ) against ωB97M-V": {"on_each_member's_sign": {"agree": 20, "disagree": 0}, "on_each_pair's_order": {"agree": 144, "disagree": 25, "too_close_to_tell": 21}, "mean_difference": -0.313, "mean_absolute_difference_as_percent_of_the_mean_size": 4.1, "mean_absolute_difference_in_changes_between_members_as_percent_of_their_mean_size": 68.4}, "CCSD(T) against ωB97M-V": {"on_each_member's_sign": {"agree": 16, "disagree": 0}, "on_each_pair's_order": {"agree": 102, "disagree": 4, "too_close_to_tell": 14}, "mean_difference": 0.19, "mean_absolute_difference_as_percent_of_the_mean_size": 1.9, "mean_absolute_difference_in_changes_between_members_as_percent_of_their_mean_size": 26.7}}}, {"quantity": "the threshold at 0 K of dissociative attachment, with the electron on what remains, in eV", "methods_and_checks": ["A threshold is the least energy that an electron has to bring for the parts at rest, with no barrier or resonance calculated, and a negative one means that the step gives out energy. Single points in PySCF, in a triple-zeta basis with diffuse functions (quadruple zeta for CCSD(T)), on ωB97X-D3(BJ) structures, with a shared spin–orbit shift and, unless the value is vertical, zero-point energy. A member may never have been made. Each ion has the lowest form that any start reached. Other isomers weren't searched for, and may lie lower. Thresholds of attachment aren't checked against measurements."], "members": [{"member": "e⁻ + NiCp → Ni⁻ + Cp (X = Cp)", "ωB97M-V": 1.87, "PBE0-D3(BJ)": 1.69, "r²SCAN-D4": 1.78, "B2GP-PLYP-D3(BJ)": 1.89, "CCSD(T)": 2.09}, {"member": "e⁻ + Ni(MeCp) → Ni⁻ + MeCp (X = MeCp, methylcyclopentadienyl)", "ωB97M-V": 1.73, "PBE0-D3(BJ)": 1.54, "r²SCAN-D4": 1.64, "B2GP-PLYP-D3(BJ)": 1.76, "CCSD(T)": 1.99}, {"member": "e⁻ + Ni(EtCp) → Ni⁻ + EtCp (X = EtCp, ethylcyclopentadienyl)", "ωB97M-V": 1.75, "PBE0-D3(BJ)": 1.56, "r²SCAN-D4": 1.66, "B2GP-PLYP-D3(BJ)": 1.78, "CCSD(T)": 2.03}, {"member": "e⁻ + Ni(allyl) → Ni⁻ + allyl (X = allyl, allyl)", "ωB97M-V": 0.95, "PBE0-D3(BJ)": 0.84, "r²SCAN-D4": 1.08, "B2GP-PLYP-D3(BJ)": 0.92, "CCSD(T)": 1.13}, {"member": "e⁻ + NiH → Ni⁻ + H (X = H)", "note": "The double hybrid lies 0.73 eV outside the other functionals' range for this value. Either side may be wrong, as where one determinant describes a species badly. In the reference determinant of B2GP-PLYP-D3(BJ), NiH is a mixture of spins (⟨S²⟩ is 1.41, against 0.75 for a pure doublet), which makes B2GP-PLYP-D3(BJ) less sure.", "ωB97M-V": 1.91, "PBE0-D3(BJ)": 1.68, "r²SCAN-D4": 1.82, "B2GP-PLYP-D3(BJ)": 0.94, "CCSD(T)": 1.7}, {"member": "e⁻ + NiMe → Ni⁻ + CH3 (X = Me)", "note": "The double hybrid lies 0.77 eV outside the other functionals' range for this value. Either side may be wrong, as where one determinant describes a species badly. In the reference determinant of B2GP-PLYP-D3(BJ), NiMe is a mixture of spins (⟨S²⟩ is 1.45, against 0.75 for a pure doublet), which makes B2GP-PLYP-D3(BJ) less sure.", "ωB97M-V": 1.56, "PBE0-D3(BJ)": 1.4, "r²SCAN-D4": 1.43, "B2GP-PLYP-D3(BJ)": 0.64, "CCSD(T)": 1.42}, {"member": "e⁻ + NiF → Ni⁻ + F (X = F)", "note": "In r²SCAN-D4, NiF slid away from the electronic state that it started in.", "ωB97M-V": 3.43, "PBE0-D3(BJ)": 3.14, "r²SCAN-D4": 3.41, "B2GP-PLYP-D3(BJ)": 3.33, "CCSD(T)": 3.3}, {"member": "e⁻ + NiCl → Ni⁻ + Cl (X = Cl)", "note": "The double hybrid lies 0.92 eV outside the other functionals' range for this value. Either side may be wrong, as where one determinant describes a species badly. In the reference determinant of B2GP-PLYP-D3(BJ), NiCl is a mixture of spins (⟨S²⟩ is 1.59, against 0.75 for a pure doublet), which makes B2GP-PLYP-D3(BJ) less sure. Its own record has more doubts.", "ωB97M-V": 2.94, "PBE0-D3(BJ)": 2.74, "r²SCAN-D4": 2.82, "B2GP-PLYP-D3(BJ)": 1.83, "CCSD(T)": 2.61}, {"member": "e⁻ + NiBr → Ni⁻ + Br (X = Br)", "note": "The spin–orbit shift, which is only rough for a transition metal's ions, is 0.14 eV for this value.", "ωB97M-V": 2.39, "PBE0-D3(BJ)": 2.3, "r²SCAN-D4": 2.36, "B2GP-PLYP-D3(BJ)": 2.38, "CCSD(T)": 2.2}, {"member": "e⁻ + NiI → Ni⁻ + I (X = I)", "note": "The spin–orbit shift, which is only rough for a transition metal's ions, is 0.27 eV for this value.", "ωB97M-V": 1.89, "PBE0-D3(BJ)": 1.85, "r²SCAN-D4": 1.83, "B2GP-PLYP-D3(BJ)": 1.92, "CCSD(T)": 1.7}, {"member": "e⁻ + Ni(NH2) → Ni⁻ + NH2 (X = NH2, amido)", "note": "The double hybrid lies 0.86 eV outside the other functionals' range for this value. Either side may be wrong, as where one determinant describes a species badly. In the reference determinant of CCSD(T), Ni(NH2) is a mixture of spins (⟨S²⟩ is 1.24, against 0.75 for a pure doublet), which makes CCSD(T) and B2GP-PLYP-D3(BJ) less sure. Its own record has more doubts.", "ωB97M-V": 1.78, "PBE0-D3(BJ)": 1.64, "r²SCAN-D4": 1.82, "B2GP-PLYP-D3(BJ)": 0.78, "CCSD(T)": 1.7}, {"member": "e⁻ + Ni(NMe2) → Ni⁻ + NMe2 (X = NMe2, dimethylamido)", "note": "The double hybrid lies 0.75 eV outside the other functionals' range for this value. Either side may be wrong, as where one determinant describes a species badly. In the reference determinant of CCSD(T), Ni(NMe2) is a mixture of spins (⟨S²⟩ is 1.38, against 0.75 for a pure doublet), which makes CCSD(T) and B2GP-PLYP-D3(BJ) less sure. Its own record has more doubts.", "ωB97M-V": 1.18, "PBE0-D3(BJ)": 1.08, "r²SCAN-D4": 1.37, "B2GP-PLYP-D3(BJ)": 0.33, "CCSD(T)": 1.26}, {"member": "e⁻ + Ni(OH) → Ni⁻ + OH (X = OH, hydroxo)", "note": "The double hybrid lies 0.68 eV outside the other functionals' range for this value. Either side may be wrong, as where one determinant describes a species badly. In the reference determinant of CCSD(T), Ni(OH) is a mixture of spins (⟨S²⟩ is 1.36, against 0.75 for a pure doublet), which makes CCSD(T) and B2GP-PLYP-D3(BJ) less sure. Its own record has more doubts.", "ωB97M-V": 2.38, "PBE0-D3(BJ)": 2.23, "r²SCAN-D4": 2.44, "B2GP-PLYP-D3(BJ)": 1.55, "CCSD(T)": 2.27}, {"member": "e⁻ + Ni(OMe) → Ni⁻ + OCH3 (X = OMe, methoxo)", "note": "In the reference determinant of CCSD(T), Ni(OMe) is a mixture of spins (⟨S²⟩ is 1.41, against 0.75 for a pure doublet), which makes CCSD(T) and B2GP-PLYP-D3(BJ) less sure. In B2GP-PLYP-D3(BJ), Ni(OMe) slid away from the electronic state that it started in.", "ωB97M-V": 1.72, "PBE0-D3(BJ)": 1.56, "r²SCAN-D4": 1.79, "B2GP-PLYP-D3(BJ)": 0.97, "CCSD(T)": 1.7}, {"member": "e⁻ + Ni(O2CH) → Ni⁻ + O2CH (X = O2CH, formato)", "ωB97M-V": 3.15, "PBE0-D3(BJ)": 2.85, "r²SCAN-D4": 2.84, "B2GP-PLYP-D3(BJ)": 3.23, "CCSD(T)": 3.23}, {"member": "e⁻ + Ni(OAc) → Ni⁻ + OAc (X = OAc, acetato)", "ωB97M-V": 3.07, "PBE0-D3(BJ)": 2.73, "r²SCAN-D4": 2.72, "B2GP-PLYP-D3(BJ)": 2.97, "CCSD(T)": 3.1}, {"member": "e⁻ + Ni(acac) → Ni⁻ + acac (X = acac, acetylacetonato)", "ωB97M-V": 2.98, "PBE0-D3(BJ)": 2.9, "r²SCAN-D4": 3.15, "B2GP-PLYP-D3(BJ)": 3.18}, {"member": "e⁻ + Ni(iPr-amd) → Ni⁻ + iPr-amd (X = iPr-amd, N,N'-diisopropylacetamidinato)", "ωB97M-V": 2.24, "PBE0-D3(BJ)": 2.11, "r²SCAN-D4": 2.23, "B2GP-PLYP-D3(BJ)": 2.45}, {"member": "e⁻ + Ni(dmap) → Ni⁻ + dmap (X = dmap, 1-dimethylamino-2-propoxo)", "note": "The double hybrid lies 0.62 eV outside the other functionals' range for this value. Either side may be wrong, as where one determinant describes a species badly. In the reference determinant of B2GP-PLYP-D3(BJ), Ni(dmap) is a mixture of spins (⟨S²⟩ is 1.64, against 0.75 for a pure doublet), which makes B2GP-PLYP-D3(BJ) less sure. Its own record has more doubts.", "ωB97M-V": 2.69, "PBE0-D3(BJ)": 2.41, "r²SCAN-D4": 2.57, "B2GP-PLYP-D3(BJ)": 1.8}, {"member": "e⁻ + Ni(dmamp) → Ni⁻ + dmamp (X = dmamp, 1-dimethylamino-2-methyl-2-propoxo)", "note": "The double hybrid lies 0.62 eV outside the other functionals' range for this value. Either side may be wrong, as where one determinant describes a species badly. In the reference determinant of B2GP-PLYP-D3(BJ), Ni(dmamp) is a mixture of spins (⟨S²⟩ is 1.64, against 0.75 for a pure doublet), which makes B2GP-PLYP-D3(BJ) less sure. Its own record has more doubts.", "ωB97M-V": 2.69, "PBE0-D3(BJ)": 2.41, "r²SCAN-D4": 2.56, "B2GP-PLYP-D3(BJ)": 1.79}], "agreement": {"margin": 0.05, "all methods": {"on_each_member's_sign": {"agree": 20, "disagree": 0}, "on_each_pair's_order": {"agree": 134, "disagree": 35, "too_close_to_tell": 21}}, "PBE0-D3(BJ) against ωB97M-V": {"on_each_member's_sign": {"agree": 20, "disagree": 0}, "on_each_pair's_order": {"agree": 174, "disagree": 1, "too_close_to_tell": 15}, "mean_difference": -0.182, "mean_absolute_difference_as_percent_of_the_mean_size": 8.2, "mean_absolute_difference_in_changes_between_members_as_percent_of_their_mean_size": 12.0}, "r²SCAN-D4 against ωB97M-V": {"on_each_member's_sign": {"agree": 20, "disagree": 0}, "on_each_pair's_order": {"agree": 168, "disagree": 3, "too_close_to_tell": 19}, "mean_difference": -0.049, "mean_absolute_difference_as_percent_of_the_mean_size": 5.2, "mean_absolute_difference_in_changes_between_members_as_percent_of_their_mean_size": 19.4}, "B2GP-PLYP-D3(BJ) against ωB97M-V": {"on_each_member's_sign": {"agree": 20, "disagree": 0}, "on_each_pair's_order": {"agree": 143, "disagree": 25, "too_close_to_tell": 22}, "mean_difference": -0.393, "mean_absolute_difference_as_percent_of_the_mean_size": 20.5, "mean_absolute_difference_in_changes_between_members_as_percent_of_their_mean_size": 68.6}, "CCSD(T) against ωB97M-V": {"on_each_member's_sign": {"agree": 16, "disagree": 0}, "on_each_pair's_order": {"agree": 102, "disagree": 4, "too_close_to_tell": 14}, "mean_difference": -0.0169, "mean_absolute_difference_as_percent_of_the_mean_size": 7.5, "mean_absolute_difference_in_changes_between_members_as_percent_of_their_mean_size": 26.5}}}]}